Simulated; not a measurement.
{"material": "amorphous BeO on monolayer MoS₂", "family": "amorphous insulators on monolayer channels", "design": {"channel": "MoS2", "host": "Be", "guest": null, "share": 0.3, "nitrogen": 0}, "what": "one periodic stack of amorphous BeO and monolayer MoS₂, with two interfaces", "formula": "Be84Mo12H8O88S24", "method": "A stack is periodic, with one perfect trigonal prismatic sheet of 12 formula units between the two faces of a film of the insulator. The film was melted and quenched alone by the learned potential PET-MAD, with every mass set to 25 u, and four hydrogens on each face, which extra anions balance (two H₂O in an oxide). Restraints kept it within 21 Å, the anions apart, and each hydrogen on an anion near its face. That potential, with D3's dispersion, laid the sheet on the film and set the stack's height. Then r²SCAN+rVV10 relaxed its atoms for up to about eight steps at Γ, and r²SCAN at one other k-point lined up the sheet and the film's middle by the potentials at their atoms. The insulator's edges are medians over 6 cells of the glass alone, which PET-MAD quenched and r²SCAN relaxed. They are from PBE0 with 1/ε∞ of exact exchange, in one snapshot of PET-MAD's zero-point and 300 K vibrations. The sheet is cut from the 2H crystal, as r²SCAN+rVV10 relaxes that. Its edges are the free sheet's in HSE06, each moved as spin–orbit coupling moves r²SCAN's. The code is our DFT code, but for the crystal, the spin–orbit shifts and the glass's ε∞, which are VASP's.", "check_against_measurements": {"summary": "This method failed its check, against 20 barriers for holes by photoemission on MoS₂ and WS₂ of one or more layers. A change of insulator was 1.31 eV off (root mean square), where 0.5 was allowed and predicting no change gives 1.28. The values were 1.0 eV off, and the worst, one each of TiO₂ and ZnO, 2.5 eV. Three changes of channel on silica were 0.95 eV off, against 0.57. Six conduction edges by internal photoemission were from 0.4 eV too low to 1.4 eV too high. These figures are from before hydrogen was tethered to the anions in the melt. The channel's gap, which the barrier for electrons subtracts, is unchecked, as are the density, the permittivity and the bonds.", "properties": {}}, "caveats": ["The barriers rest on the dipoles of the film's faces, which the potential and the assumed amount of hydrogen set, and the standard errors leave that out. The potential feels no long-range field, and nothing keeps a film unpolarised. So a stack's barriers are for the film's middle, between faces whose own can differ by 2 eV. An insulator that is grown on a sheet may meet it quite differently, and its screening of the sheet's gap isn't included.", "A stack has a gap if r²SCAN gives it over 0.3 eV at its one k-point. The others are averaged in, and the mean is unsound if they are the majority.", "By our own rule, a cell is partly crystallised if its cations' strongest Bragg peak is over half a perfect crystal's. Glassy ones have 0.15 to 0.4 of it, and some lie between.", "The hybrid's gaps of these glasses can miss those of real films by about 2 eV either way. Silica's is 9.9 eV against a measured 8.9 (Afanas'ev and Stesmans, 2000).", "The quick quench leaves defects in some films, such as molecules of water, or silicon with under four anions."], "this_stack": {"electron_barrier_ev": 4.197, "hole_barrier_ev": 2.05, "r2scan_gap_at_one_k_point_ev": 1.734}, "mean_of_all_stacks": {"electron_barrier_ev": 4.102, "hole_barrier_ev": 2.145, "percent_with_a_gap": 100.0}, "partly_crystallised": false, "strongest_bragg_peak_of_the_cations": 0.191, "closest_pair_across_without_hydrogen": {"atoms": "S–Be", "angstrom": 2.71}, "hydrogens_on_no_anion": 0, "oxygens_with_two_or_more_hydrogens": 0, "quench_ps": 15.6, "structure_from_learned_potential": {"lattice_angstrom": [[11.0, 0.0, 0.0], [-5.5, 9.526, 0.0], [0.0, 0.0, 23.452]], "sites_fractional": [["Mo", 0.1483, 0.6261, 0.0649], ["S", 0.8158, 0.2951, 0.0017], ["S", 0.8151, 0.2941, 0.1322], ["Mo", 0.3151, 0.9593, 0.0652], ["S", 0.981, 0.6265, 0.9988], ["S", 0.9826, 0.6281, 0.1318], ["Mo", 0.1481, 0.1277, 0.0655], ["S", 0.8151, 0.7941, 0.9983], ["S", 0.8117, 0.7913, 0.1303], ["Mo", 0.3145, 0.4596, 0.0652], ["S", 0.9822, 0.1283, 0.9992], ["S", 0.9813, 0.1268, 0.1317], ["Mo", 0.4805, 0.7923, 0.0642], ["S", 0.1478, 0.4593, 0.9988], ["S", 0.1495, 0.4614, 0.132], ["Mo", 0.4813, 0.2934, 0.0658], ["S", 0.1475, 0.96, 0.9998], ["S", 0.1477, 0.9599, 0.1314], ["Mo", 0.6469, 0.6259, 0.0643], ["S", 0.315, 0.2927, 0.9996], ["S", 0.3146, 0.2941, 0.132], ["Mo", 0.8144, 0.9602, 0.065], ["S", 0.4802, 0.6255, 0.998], ["S", 0.4815, 0.6274, 0.1309], ["Mo", 0.6471, 0.1266, 0.0661], ["S", 0.3142, 0.7927, 0.9985], ["S", 0.315, 0.7921, 0.1306], ["Mo", 0.815, 0.4616, 0.0661], ["S", 0.4823, 0.1276, 0.9998], ["S", 0.4799, 0.1263, 0.1321], ["Mo", 0.9802, 0.7925, 0.0651], ["S", 0.6484, 0.4589, 0.9992], ["S", 0.6476, 0.4614, 0.1317], ["Mo", 0.9832, 0.2944, 0.0661], ["S", 0.6487, 0.9618, 0.9988], ["S", 0.6458, 0.9579, 0.1311], ["Be", 0.3639, 0.1083, 0.8604], ["Be", 0.3511, 0.5917, 0.3576], ["O", 0.8164, 0.0614, 0.3674], ["Be", 0.0469, 0.2812, 0.5542], ["Be", 0.3719, 0.7861, 0.5606], ["Be", 0.7851, 0.8134, 0.5606], ["O", 0.0496, 0.1358, 0.547], ["O", 0.3229, 0.9653, 0.8933], ["Be", 0.5306, 0.2559, 0.8034], ["Be", 0.1641, 0.1586, 0.2947], ["O", 0.9255, 0.3305, 0.545], ["Be", 0.0364, 0.6446, 0.4561], ["Be", 0.0537, 0.9924, 0.6], ["O", 0.8457, 0.2656, 0.2902], ["Be", 0.9584, 0.493, 0.7566], ["O", 0.797, 0.6721, 0.6709], ["O", 0.2537, 0.1239, 0.7238], ["O", 0.1854, 0.7007, 0.3338], ["O", 0.0399, 0.123, 0.4353], ["Be", 0.0605, 0.3418, 0.8063], ["O", 0.3718, 0.3397, 0.6477], ["O", 0.2051, 0.0263, 0.4051], ["Be", 0.7943, 0.8004, 0.4673], ["O", 0.1933, 0.465, 0.3541], ["O", 0.314, 0.371, 0.8681], ["Be", 0.33, 0.4831, 0.8259], ["O", 0.2086, 0.0949, 0.8686], ["O", 0.6845, 0.3232, 0.5219], ["Be", 0.8911, 0.244, 0.7147], ["O", 0.3443, 0.8813, 0.4212], ["Be", 0.9594, 0.0664, 0.3765], ["O", 0.9941, 0.9933, 0.7769], ["O", 0.9424, 0.9097, 0.3607], ["Be", 0.8012, 0.2912, 0.5012], ["O", 0.914, 0.9082, 0.2443], ["Be", 0.3777, 0.2624, 0.7016], ["O", 0.9527, 0.3195, 0.6591], ["Be", 0.8452, 0.2978, 0.6099], ["O", 0.351, 0.2948, 0.5323], ["Be", 0.7744, 0.9026, 0.263], ["Be", 0.7396, 0.08, 0.4165], ["Be", 0.2096, 0.1737, 0.5518], ["O", 0.708, 0.1474, 0.6146], ["O", 0.9384, 0.8376, 0.5802], ["O", 0.1405, 0.5991, 0.4329], ["O", 0.373, 0.7151, 0.7317], ["Be", 0.931, 0.7508, 0.5222], ["Be", 0.9691, 0.0282, 0.4912], ["O", 0.4074, 0.0804, 0.3451], ["O", 0.7605, 0.685, 0.5156], ["O", 0.9686, 0.8771, 0.473], ["Be", 0.8279, 0.6485, 0.7357], ["O", 0.6655, 0.7632, 0.6053], ["Be", 0.4154, 0.7768, 0.6702], ["Be", 0.6152, 0.5604, 0.5221], ["Be", 0.986, 0.6846, 0.8294], ["Be", 0.7744, 0.8164, 0.3603], ["O", 0.4976, 0.1629, 0.4484], ["Be", 0.4366, 0.3621, 0.5874], ["Be", 0.3169, 0.7582, 0.2931], ["O", 0.519, 0.5873, 0.6922], ["O", 0.4103, 0.6821, 0.4189], ["Be", 0.7261, 0.1442, 0.2573], ["O", 0.3504, 0.8753, 0.2501], ["Be", 0.0407, 0.8886, 0.4128], ["O", 0.2789, 0.7517, 0.8303], ["Be", 0.5386, 0.5039, 0.7472], ["Be", 0.3792, 0.3826, 0.361], ["Be", 0.1482, 0.6037, 0.8176], ["O", 0.9759, 0.7445, 0.7662], ["O", 0.5533, 0.9385, 0.86], ["O", 0.4844, 0.2771, 0.8691], ["Be", 0.3108, 0.9959, 0.5768], ["O", 0.9476, 0.4982, 0.3522], ["O", 0.8365, 0.4625, 0.6072], ["Be", 0.9741, 0.5153, 0.5627], ["O", 0.9323, 0.3339, 0.7728], ["Be", 0.0901, 0.0377, 0.7188], ["Be", 0.688, 0.0475, 0.6643], ["O", 0.2065, 0.0478, 0.5798], ["O", 0.1781, 0.3986, 0.5832], ["O", 0.7686, 0.2222, 0.4433], ["O", 0.5946, 0.4726, 0.579], ["O", 0.4207, 0.0982, 0.7972], ["O", 0.0342, 0.7224, 0.6577], ["O", 0.5571, 0.9049, 0.6619], ["Be", 0.6425, 0.2377, 0.4174], ["Be", 0.1027, 0.534, 0.3666], ["Be", 0.2264, 0.5608, 0.7338], ["Be", 0.5375, 0.6758, 0.3119], ["O", 0.6667, 0.2869, 0.3548], ["Be", 0.1876, 0.2181, 0.8609], ["O", 0.7858, 0.0843, 0.7165], ["O", 0.0488, 0.7474, 0.4054], ["O", 0.4665, 0.5639, 0.793], ["Be", 0.7033, 0.4218, 0.5708], ["O", 0.5768, 0.1227, 0.2599], ["O", 0.388, 0.6885, 0.6161], ["O", 0.662, 0.7476, 0.8681], ["O", 0.7915, 0.9275, 0.511], ["Be", 0.0062, 0.8751, 0.8041], ["Be", 0.2446, 0.5634, 0.575], ["Be", 0.5382, 0.6273, 0.4209], ["O", 0.7881, 0.2312, 0.8747], ["O", 0.9801, 0.6319, 0.517], ["Be", 0.2805, 0.6307, 0.4597], ["O", 0.2255, 0.4594, 0.6901], ["O", 0.0333, 0.822, 0.8621], ["O", 0.5461, 0.9039, 0.5532], ["O", 0.1971, 0.4882, 0.8063], ["Be", 0.3779, 0.0403, 0.4123], ["Be", 0.143, 0.7217, 0.6142], ["O", 0.16, 0.0193, 0.291], ["O", 0.4111, 0.695, 0.3042], ["O", 0.058, 0.2193, 0.8361], ["Be", 0.4987, 0.6848, 0.7431], ["O", 0.2869, 0.3045, 0.3091], ["O", 0.5139, 0.3497, 0.7424], ["Be", 0.5716, 0.0509, 0.5809], ["Be", 0.8244, 0.3576, 0.3333], ["Be", 0.5576, 0.8123, 0.6065], ["Be", 0.3911, 0.3755, 0.4751], ["O", 0.7749, 0.0373, 0.2541], ["Be", 0.8285, 0.3476, 0.8256], ["O", 0.478, 0.5454, 0.3579], ["O", 0.5087, 0.5276, 0.4752], ["O", 0.7884, 0.0183, 0.8246], ["O", 0.6376, 0.808, 0.7711], ["Be", 0.7439, 0.9665, 0.7592], ["Be", 0.5484, 0.1717, 0.3186], ["Be", 0.9426, 0.8062, 0.6466], ["Be", 0.0155, 0.661, 0.3414], ["Be", 0.2049, 0.7624, 0.3965], ["Be", 0.1918, 0.1573, 0.4224], ["Be", 0.1099, 0.423, 0.6409], ["Be", 0.6509, 0.9264, 0.5022], ["O", 0.2763, 0.844, 0.589], ["Be", 0.6536, 0.6553, 0.649], ["Be", 0.3066, 0.7931, 0.7665], ["O", 0.9737, 0.5381, 0.8307], ["O", 0.8378, 0.5009, 0.7214], ["Be", 0.5317, 0.1961, 0.5107], ["O", 0.0132, 0.9668, 0.6655], ["O", 0.2511, 0.8777, 0.7345], ["O", 0.3036, 0.6559, 0.5213], ["Be", 0.3107, 0.0328, 0.7512], ["O", 0.4673, 0.0984, 0.5629], ["O", 0.0378, 0.1776, 0.3153], ["Be", 0.9996, 0.892, 0.2973], ["O", 0.6106, 0.9516, 0.4435], ["Be", 0.3613, 0.4701, 0.6666], ["Be", 0.8751, 0.1428, 0.3073], ["Be", 0.3881, 0.8867, 0.8647], ["Be", 0.1719, 0.9445, 0.8878], ["Be", 0.0997, 0.7491, 0.7213], ["Be", 0.4627, 0.8464, 0.4239], ["O", 0.114, 0.6109, 0.7424], ["Be", 0.6325, 0.6683, 0.8096], ["Be", 0.8751, 0.5702, 0.6583], ["Be", 0.6908, 0.4283, 0.7556], ["Be", 0.9488, 0.0744, 0.8167], ["Be", 0.2577, 0.0396, 0.3405], ["O", 0.6912, 0.7776, 0.3028], ["Be", 0.1622, 0.3322, 0.3257], ["O", 0.6965, 0.5876, 0.7761], ["O", 0.6941, 0.3316, 0.8007], ["O", 0.321, 0.3063, 0.419], ["O", 0.6972, 0.7487, 0.4152], ["O", 0.1103, 0.5695, 0.6037], ["Be", 0.6384, 0.8644, 0.8388], ["O", 0.9668, 0.7321, 0.2961], ["Be", 0.6987, 0.0746, 0.8568], ["H", 0.2813, 0.9046, 0.2502], ["H", 0.4946, 0.0267, 0.2522], ["H", 0.9693, 0.9887, 0.2209], ["H", 0.9302, 0.6847, 0.2607], ["H", 0.6412, 0.7127, 0.9064], ["H", 0.5601, 0.3081, 0.8959], ["H", 0.3963, 0.3578, 0.8739], ["H", 0.7973, 0.2584, 0.9145]]}, "structure_after_r2scan": {"lattice_angstrom": [[11.0, 0.0, 0.0], [-5.5, 9.526, 0.0], [0.0, 0.0, 23.452]], "sites_fractional": [["Mo", 0.1157, 0.5857, 0.0684], ["S", 0.7813, 0.2531, 0.0054], ["S", 0.7837, 0.2532, 0.1369], ["Mo", 0.2832, 0.919, 0.0686], ["S", 0.9476, 0.5849, 0.0024], ["S", 0.9509, 0.5881, 0.136], ["Mo", 0.1163, 0.0861, 0.0685], ["S", 0.7816, 0.7529, 0.0024], ["S", 0.7813, 0.7511, 0.1351], ["Mo", 0.2822, 0.4192, 0.069], ["S", 0.9488, 0.0864, 0.0022], ["S", 0.9504, 0.0874, 0.1349], ["Mo", 0.4485, 0.752, 0.0687], ["S", 0.1157, 0.4188, 0.0019], ["S", 0.1167, 0.4206, 0.1359], ["Mo", 0.4494, 0.2524, 0.0701], ["S", 0.1168, 0.9196, 0.002], ["S", 0.1163, 0.9189, 0.1351], ["Mo", 0.6147, 0.5854, 0.0688], ["S", 0.284, 0.2529, 0.0029], ["S", 0.2813, 0.2522, 0.1361], ["Mo", 0.7821, 0.9195, 0.0694], ["S", 0.4484, 0.5854, 0.0021], ["S", 0.4485, 0.5857, 0.1357], ["Mo", 0.6149, 0.0851, 0.0711], ["S", 0.2827, 0.7524, 0.0016], ["S", 0.2815, 0.7511, 0.1349], ["Mo", 0.7824, 0.4207, 0.0705], ["S", 0.452, 0.0876, 0.0038], ["S", 0.4464, 0.0842, 0.1366], ["Mo", 0.9491, 0.7527, 0.0686], ["S", 0.6161, 0.4185, 0.0032], ["S", 0.6152, 0.4203, 0.1368], ["Mo", 0.9505, 0.2536, 0.0694], ["S", 0.6161, 0.9207, 0.0032], ["S", 0.6139, 0.9163, 0.1365], ["Be", 0.3661, 0.1115, 0.8625], ["Be", 0.3568, 0.6, 0.3558], ["O", 0.8217, 0.0708, 0.3646], ["Be", 0.0574, 0.2949, 0.5512], ["Be", 0.379, 0.797, 0.5599], ["Be", 0.7924, 0.823, 0.56], ["O", 0.0589, 0.1515, 0.5425], ["O", 0.3236, 0.9671, 0.8949], ["Be", 0.5368, 0.2605, 0.8061], ["Be", 0.1705, 0.1672, 0.2922], ["O", 0.9342, 0.3425, 0.5434], ["Be", 0.0438, 0.6538, 0.4546], ["Be", 0.064, 0.9935, 0.6021], ["O", 0.8523, 0.2749, 0.2872], ["Be", 0.9645, 0.4984, 0.7551], ["O", 0.8015, 0.6782, 0.6711], ["O", 0.26, 0.1324, 0.7246], ["O", 0.1932, 0.7107, 0.3322], ["O", 0.0444, 0.131, 0.4319], ["Be", 0.067, 0.349, 0.8066], ["O", 0.3791, 0.3474, 0.6471], ["O", 0.2105, 0.0351, 0.4024], ["Be", 0.8013, 0.8094, 0.4665], ["O", 0.1992, 0.4731, 0.3518], ["O", 0.3199, 0.3775, 0.8693], ["Be", 0.3364, 0.4905, 0.827], ["O", 0.2115, 0.0994, 0.8711], ["O", 0.6923, 0.3329, 0.5198], ["Be", 0.8983, 0.252, 0.714], ["O", 0.3517, 0.8915, 0.4189], ["Be", 0.9632, 0.0732, 0.3739], ["O", 0.9995, 0.9989, 0.7774], ["O", 0.9475, 0.917, 0.3585], ["Be", 0.8103, 0.3027, 0.4988], ["O", 0.9175, 0.9143, 0.2421], ["Be", 0.3838, 0.2705, 0.7016], ["O", 0.9596, 0.3289, 0.6585], ["Be", 0.852, 0.3071, 0.6089], ["O", 0.3582, 0.3024, 0.531], ["Be", 0.7779, 0.9094, 0.2616], ["Be", 0.7458, 0.0887, 0.4143], ["Be", 0.2149, 0.1834, 0.5506], ["O", 0.7136, 0.1571, 0.6144], ["O", 0.9461, 0.8447, 0.5801], ["O", 0.1473, 0.6075, 0.4316], ["O", 0.3782, 0.7225, 0.7314], ["Be", 0.9384, 0.7591, 0.5209], ["Be", 0.977, 0.0397, 0.4891], ["O", 0.414, 0.0917, 0.3425], ["O", 0.7674, 0.6943, 0.5151], ["O", 0.9764, 0.8865, 0.4719], ["Be", 0.8329, 0.654, 0.7357], ["O", 0.674, 0.774, 0.6055], ["Be", 0.4223, 0.7848, 0.6698], ["Be", 0.6218, 0.569, 0.5211], ["Be", 0.9887, 0.6885, 0.8299], ["Be", 0.7804, 0.8201, 0.3587], ["O", 0.5053, 0.1738, 0.4459], ["Be", 0.443, 0.369, 0.5862], ["Be", 0.3234, 0.7661, 0.2912], ["O", 0.5248, 0.5955, 0.6924], ["O", 0.4164, 0.6908, 0.4171], ["Be", 0.7313, 0.1529, 0.2549], ["O", 0.3564, 0.8824, 0.2472], ["Be", 0.0466, 0.8968, 0.4111], ["O", 0.2851, 0.7587, 0.8304], ["Be", 0.5448, 0.5115, 0.7472], ["Be", 0.3852, 0.3906, 0.3595], ["Be", 0.1547, 0.6099, 0.8186], ["O", 0.9809, 0.7496, 0.7663], ["O", 0.5602, 0.9479, 0.8609], ["O", 0.4896, 0.2795, 0.8718], ["Be", 0.3189, 0.0069, 0.576], ["O", 0.9546, 0.5067, 0.3502], ["O", 0.8426, 0.4701, 0.6062], ["Be", 0.9824, 0.5242, 0.5613], ["O", 0.9395, 0.3411, 0.7724], ["Be", 0.0965, 0.0453, 0.7195], ["Be", 0.6941, 0.0565, 0.6638], ["O", 0.2141, 0.0588, 0.58], ["O", 0.187, 0.4095, 0.5826], ["O", 0.7758, 0.2316, 0.4411], ["O", 0.6011, 0.4802, 0.5778], ["O", 0.4243, 0.1037, 0.799], ["O", 0.0391, 0.7278, 0.6576], ["O", 0.5635, 0.9138, 0.6619], ["Be", 0.6501, 0.2484, 0.415], ["Be", 0.109, 0.5419, 0.3651], ["Be", 0.2328, 0.5683, 0.7336], ["Be", 0.5427, 0.6818, 0.3102], ["O", 0.6741, 0.2973, 0.3525], ["Be", 0.1935, 0.2245, 0.8619], ["O", 0.7922, 0.0925, 0.716], ["O", 0.0549, 0.7558, 0.4037], ["O", 0.4723, 0.5712, 0.7934], ["Be", 0.7104, 0.4305, 0.5692], ["O", 0.5827, 0.1341, 0.257], ["O", 0.3955, 0.6979, 0.6154], ["O", 0.6671, 0.7547, 0.8684], ["O", 0.7981, 0.9361, 0.5101], ["Be", 0.0084, 0.8788, 0.8041], ["Be", 0.2526, 0.574, 0.5738], ["Be", 0.5451, 0.6352, 0.4197], ["O", 0.7981, 0.2408, 0.8753], ["O", 0.9881, 0.6414, 0.5158], ["Be", 0.2874, 0.6399, 0.4584], ["O", 0.2314, 0.4657, 0.6904], ["O", 0.0334, 0.8259, 0.8627], ["O", 0.5536, 0.9139, 0.5526], ["O", 0.2034, 0.495, 0.8071], ["Be", 0.3857, 0.0507, 0.4098], ["Be", 0.1492, 0.7309, 0.6132], ["O", 0.1657, 0.0275, 0.2881], ["O", 0.4169, 0.7018, 0.3017], ["O", 0.0648, 0.2262, 0.8361], ["Be", 0.5035, 0.6923, 0.7435], ["O", 0.2933, 0.3125, 0.3072], ["O", 0.5198, 0.3569, 0.7427], ["Be", 0.5792, 0.0618, 0.5792], ["Be", 0.8315, 0.3665, 0.331], ["Be", 0.5651, 0.8222, 0.6057], ["Be", 0.3981, 0.3834, 0.4736], ["O", 0.7774, 0.0437, 0.2513], ["Be", 0.8374, 0.3584, 0.8265], ["O", 0.4842, 0.5532, 0.3565], ["O", 0.5153, 0.5359, 0.4741], ["O", 0.7949, 0.0272, 0.8245], ["O", 0.6418, 0.8163, 0.7716], ["Be", 0.7484, 0.9743, 0.7589], ["Be", 0.555, 0.1836, 0.316], ["Be", 0.9464, 0.8101, 0.6467], ["Be", 0.0222, 0.6693, 0.3392], ["Be", 0.2121, 0.7726, 0.3944], ["Be", 0.197, 0.1659, 0.4203], ["Be", 0.1172, 0.4316, 0.6401], ["Be", 0.6577, 0.9354, 0.5012], ["O", 0.2833, 0.8547, 0.5888], ["Be", 0.6594, 0.6647, 0.6492], ["Be", 0.3113, 0.7997, 0.7664], ["O", 0.9795, 0.5436, 0.8317], ["O", 0.8419, 0.5057, 0.7214], ["Be", 0.5389, 0.2064, 0.5084], ["O", 0.0206, 0.9702, 0.6665], ["O", 0.2562, 0.8854, 0.735], ["O", 0.311, 0.6676, 0.52], ["Be", 0.3167, 0.0406, 0.7516], ["O", 0.4745, 0.1082, 0.5607], ["O", 0.0435, 0.1861, 0.3118], ["Be", 0.0052, 0.8994, 0.295], ["O", 0.6175, 0.96, 0.4423], ["Be", 0.3675, 0.4774, 0.6661], ["Be", 0.8809, 0.1523, 0.3048], ["Be", 0.3934, 0.8931, 0.8653], ["Be", 0.1728, 0.947, 0.8886], ["Be", 0.1051, 0.7561, 0.7209], ["Be", 0.4693, 0.8557, 0.4223], ["O", 0.1196, 0.6174, 0.7422], ["Be", 0.6396, 0.6758, 0.8102], ["Be", 0.8798, 0.575, 0.6577], ["Be", 0.695, 0.4324, 0.756], ["Be", 0.9552, 0.0813, 0.8169], ["Be", 0.2635, 0.0487, 0.3379], ["O", 0.6967, 0.7839, 0.3015], ["Be", 0.1683, 0.3401, 0.3233], ["O", 0.7028, 0.5951, 0.7766], ["O", 0.7, 0.3384, 0.8021], ["O", 0.3267, 0.3145, 0.4175], ["O", 0.7049, 0.7556, 0.4141], ["O", 0.1177, 0.5793, 0.6029], ["Be", 0.6455, 0.8734, 0.8395], ["O", 0.9745, 0.7403, 0.2933], ["Be", 0.7061, 0.0843, 0.8569], ["H", 0.2884, 0.9134, 0.2489], ["H", 0.5012, 0.0372, 0.2502], ["H", 0.9741, 0.0002, 0.2216], ["H", 0.9357, 0.6916, 0.2582], ["H", 0.6945, 0.7435, 0.906], ["H", 0.563, 0.3127, 0.8998], ["H", 0.4023, 0.3652, 0.8757], ["H", 0.7955, 0.2641, 0.915]]}, "definitions": "The barrier for holes is the channel's valence edge less the insulator's, and that for electrons is the insulator's conduction edge less the channel's. By our own rule, the glass's valence edge passes over one filled level for every 20 anions, which in oxides usually puts it 0.2 to 0.7 eV under the highest, and with nitrogen can put it further. Its conduction edge passes over up to as many empty levels that are spread over fewer than ten atoms.", "run_times": ["r²SCAN and HSE06 on the channel in our DFT code, 2 runs (3 to 12 atoms): 8 to 30 s each on 16 vCPUs (AMD EPYC, Intel Xeon).", "melt, quench and vibrations of the glass with PET-MAD, 6 runs (152 atoms): 3,662 to 5,825 s each on 4 vCPUs (AMD EPYC).", "r²SCAN relaxation of the glass in our DFT code, 6 runs (152 atoms): 61 to 230 s each on 16 vCPUs (AMD EPYC, Intel Xeon).", "levels of the glass in our DFT code, once with HSE06 and twice with dielectric-dependent PBE0, 6 runs (152 atoms): 126 to 235 s each on 16 vCPUs (AMD EPYC, Intel Xeon).", "melt and quench of the film with PET-MAD, 16 runs (180 atoms): 1,250 to 4,261 s each on 4 vCPUs (AMD EPYC, Intel Xeon).", "relaxation of the sheet on the film with PET-MAD and D3, 16 runs (216 atoms): 590 to 1,308 s each on 4 vCPUs (AMD EPYC, Intel Xeon).", "r²SCAN+rVV10 relaxation of the stack in our DFT code, 16 runs (216 atoms): 37 to 129 s each on 16 vCPUs (AMD EPYC, Intel Xeon)."]}